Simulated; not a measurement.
{"formula": "Ti6IrSn2", "space_group": "P-62m", "property": "Bader charges", "method": {"name": "r²SCAN, with Bader's analysis of the density", "program": "our DFT code", "known_error": "In our tests on over 100 crystals, our DFT code's and VASP's mean charges of an element differed by 0.01 e in the median, and by about 0.3 e at most, in perchlorates, where our DFT code's match a calculation with all the electrons."}, "notes": ["Sites are numbered by element in the order of the structure's list, and are given only where an element's atoms differ by 0.05 e or more.", "A Bader charge is not an oxidation state: in a salt it's usually smaller, and in an alloy it also counts how the atoms share the space.", "Our own script averages the atoms' charges, and gives any maximum of the density on a bond between two like atoms of a non-metal or metalloid to those atoms.", "Electrons between the atoms, as in an electride, count as an atom's unless the density has a maximum there.", "The values leave out spin–orbit coupling."], "caution": "The crystal's structure or ground state is in some doubt; see the notes after the results.", "structure": {"cell": {"a": 7.613, "c": 3.254}, "sites": [["Ti", "3f", 0.3872, 0, 0], ["Ti", "3g", 0.7459, 0, 0.5], ["Ir", "1a", 0, 0, 0], ["Sn", "2d", "1/3", "2/3", 0.5]], "relaxed_in": "r²SCAN", "starting_structure": "a calculated one from the Alexandria database"}, "values": {"mean_charges_e": {"Ti": 1.05, "Ir": -2.8, "Sn": -1.75}, "charges_of_unlike_sites_e": {"Ti1": 0.97, "Ti2": 1.13}, "mean_basin_volumes_Å3": {"Ti": 12.9, "Ir": 27.7, "Sn": 29.1}}, "ground_state": {"method": "r²SCAN", "program": "our DFT code", "energy_above_hull_meV_per_atom": 37, "magnetic_order": "antiferromagnetic"}, "notes_on_the_results": {"notes": ["The remaining notes are on the crystal's structure and ground state.", "Only some starts reach its moments, and DFT often gives such a metal moments that the real one lacks, so this one's may not be real.", "In its magnetic order, a distortion shifts atoms by up to 0.01 Å, which is averaged out in the structure that is given."]}, "run_times": {"this_property": ["Our DFT code, r²SCAN single point with Bader charges (18 atoms, 392 k-points, spin-polarised): 2.0 min on 16 vCPUs (AMD EPYC)."]}}